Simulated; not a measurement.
{"material": "amorphous Ta₇₅Al₂₅ oxide", "nominal_atomic_percent": {"Al": 7.69, "O": 69.23, "Ta": 23.08}, "how_its_cells_were_made": "The learned potential PET-MAD-S 1.6 cooled 6 melts of about 104 atoms (starting temperature 4000 to 4400 K) at 88 to 97 K/ps, with its pressure corrected to DFT's, to 45% of their starting temperature, and then to 300 K in a few ps. VASP, in r²SCAN+rVV10 without spin, then relaxed each glass's atoms and volume at 0 K. Springs kept the hot anions from pairing. So fast a quench leaves more disorder than a real glass has, and the composition may really crystallise or unmix.", "cell": "Number 2 of 6. One cell's values scatter about the glass's.", "atoms_in_the_cell": {"Al": 8, "O": 72, "Ta": 24}, "structure": {"method": "A learned potential's quench, last relaxed in r²SCAN+rVV10 by our DFT code.", "cubic_cell_side_angstrom": 11.223, "positions_angstrom": {"Al": [[4.6, 2.68, 10.26], [7.5, 8.67, 7.81], [10.57, 2.98, 3.19], [10.55, 9.47, 3.61], [8.54, 10.5, 5.81], [9.26, 2.71, 0.75], [10.41, 8.26, 6.42], [1.5, 6.2, 6.38]], "O": [[0.09, 0.47, 9.53], [5.2, 9.88, 8.72], [7.59, 8.15, 9.46], [6.53, 6.57, 0.08], [2.58, 10.3, 9.66], [9.36, 6.98, 5.55], [9.09, 4.13, 7.0], [4.04, 4.3, 3.49], [0.09, 5.78, 1.23], [5.63, 1.12, 4.15], [6.82, 3.22, 3.24], [10.02, 3.88, 10.53], [7.23, 10.23, 7.03], [2.92, 6.29, 5.34], [9.17, 2.31, 8.67], [8.33, 0.69, 4.77], [2.96, 0.79, 4.69], [5.07, 8.23, 3.06], [9.63, 10.29, 2.33], [3.37, 10.65, 2.2], [0.31, 1.08, 5.98], [7.19, 0.38, 1.79], [9.65, 6.13, 9.01], [10.52, 7.8, 3.1], [7.36, 4.63, 9.72], [1.99, 5.18, 7.7], [5.87, 5.39, 2.16], [8.52, 5.07, 1.33], [5.59, 6.51, 4.71], [10.92, 3.17, 1.39], [9.3, 1.07, 11.21], [9.09, 2.16, 2.55], [3.04, 2.62, 6.47], [7.77, 7.21, 2.84], [4.25, 0.28, 7.02], [4.98, 3.9, 0.31], [0.75, 7.7, 6.68], [9.47, 0.34, 7.27], [2.16, 1.34, 8.33], [3.06, 7.84, 8.82], [10.09, 4.84, 3.38], [1.38, 3.06, 10.0], [2.28, 3.92, 1.22], [7.43, 9.14, 0.92], [9.35, 8.67, 7.78], [0.17, 8.22, 9.57], [0.8, 10.41, 3.45], [3.43, 6.56, 1.65], [6.38, 1.53, 6.76], [9.96, 2.98, 4.98], [3.45, 1.55, 10.87], [5.39, 3.57, 5.58], [7.53, 2.91, 0.43], [3.89, 3.68, 9.03], [5.68, 1.65, 9.41], [1.99, 10.19, 7.0], [2.65, 8.4, 3.65], [9.5, 9.9, 10.46], [4.85, 8.67, 0.64], [9.43, 7.41, 0.38], [1.99, 8.51, 0.61], [7.7, 5.24, 4.78], [0.2, 5.26, 5.68], [1.53, 5.81, 10.41], [0.86, 2.06, 3.35], [0.25, 3.09, 7.59], [4.13, 8.71, 6.32], [1.34, 0.58, 0.95], [10.12, 9.65, 5.33], [7.61, 11.15, 9.4], [7.71, 9.17, 4.75], [6.94, 7.45, 6.72]], "Ta": [[10.13, 2.2, 6.78], [6.9, 4.65, 0.49], [9.4, 7.93, 9.8], [6.34, 7.74, 1.5], [3.95, 7.67, 4.78], [8.6, 10.61, 0.89], [9.68, 5.0, 5.28], [0.73, 4.23, 0.16], [2.29, 3.43, 8.18], [1.9, 0.71, 10.31], [7.48, 7.37, 4.94], [3.87, 4.82, 1.73], [7.43, 1.41, 3.32], [9.8, 6.44, 2.03], [9.47, 0.42, 9.27], [1.82, 0.54, 2.86], [9.01, 4.36, 8.99], [1.76, 7.63, 10.19], [3.43, 8.82, 1.88], [2.06, 0.75, 6.44], [4.81, 1.73, 5.71], [5.93, 4.61, 4.14], [6.12, 0.3, 8.23], [3.49, 9.51, 8.01]]}}, "density": {"method": "The volume that VASP's r²SCAN+rVV10 gave after the learned potential's quench.", "known_error": "It was 4% from the measured density (root mean square) in 45 oxide glasses and dense films.", "g_per_cm3": 6.71}, "thermal_conductivity": {"method": "Calculated by the harmonic theory of Allen and Feldman, in r²SCAN+rVV10 without spin, by our plane-wave PAW DFT code. That relaxed the cell's atoms again at its volume, to 0.003 eV/Å, and found its force constants by perturbation theory, at 500 eV and Γ. They were interpolated to 4×4×4 wavevectors, with the long-ranged forces of the Born charges. A mode's diffusivity sums its couplings to the others by the heat flux, and we gave that sum's delta function a Gaussian's standard deviation of 1.1 meV, which is four spacings of the lower half of the modes. The modes have Bose–Einstein statistics, and the structure is frozen at every temperature. Anharmonicity, the long free paths of sound waves, any electrons' heat and a film's interfaces are left out.", "known_error": "It usually reads low, and it failed its check on films. For about 55 bulk oxide glasses at room temperature, it gave a median 0.8 of the measured value, and 0.65 to 1.1 for eight in ten. About a quarter of those were measured as diffusivities, which we multiplied by our own heat capacities. For 19 oxide and nitride films the median was 0.8 too, but that range was 0.5 to 1.6, and it predicted the changes between one laboratory's films no better than assuming none. In–Zn and In–Ga–Zn oxides read 0.45 to 0.75, and no oxide of Hf or Zr could be checked. Other temperatures are nearly unchecked, and the cold values can be much lower still, as Si₃N₄'s was at 100 K.", "at_300_k_w_per_m_k": 0.687, "along_x_y_and_z_at_300_k_w_per_m_k": [0.651, 0.69, 0.719], "by_temperature_w_per_m_k": {"100 K": 0.348, "150 K": 0.474, "200 K": 0.566, "250 K": 0.635, "300 K": 0.687, "400 K": 0.756, "500 K": 0.797, "600 K": 0.822}}, "dielectric_response": {"method": "Perturbation theory in r²SCAN+rVV10 by our DFT code, on a shifted 2×2×2 mesh, with the ions' part from the harmonic modes at Γ. One soft mode can dominate that part in a cell.", "known_error": "These weren't themselves checked against measurements. In 356 oxide cells both constants were a median 2% above those of a method in VASP, whose static constant erred by about 25% against measured oxides. That one was 1.6 to 1.8 times too high for five of nine films with much La or Zr, and only 0.4 to 0.6 of the four highest measured constants, those of Nb₂O₅, SrTa₂O₆, LaLuO₃ and a bismuth borate.", "electronic_dielectric_constant": 3.86, "static_dielectric_constant": 18.9, "mean_born_charges_e": {"Al": 3.27, "O": -2.31, "Ta": 5.83}}, "run_times": ["r²SCAN+rVV10 relaxation, perturbation theory with a field and Allen–Feldman sums in our DFT code (104 atoms): 566 s on 16 vCPUs (AMD EPYC)."]}